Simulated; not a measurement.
{"formula": "V2Pd6Au", "space_group": "C2/m", "property": "electric field gradients and quadrupole couplings", "method": {"name": "r²SCAN", "program": "our DFT code", "known_error": "These runs use our DFT code's usual PAW data, as the ground state did."}, "notes": ["The gradients are for atoms at rest. Vzz is the tensor's principal value of largest size. A coupling is the size of eQVzz/h, for the isotope's tabulated quadrupole moment Q (Stone, IAEA, INDC(NDS)-0833, 2021). A site's number counts its element's sites in the structure's order.", "Spin–orbit coupling is left out, which can move the gradients at and beside Au. In our tests it moved some heavy elements' by next to nothing, and Bi's in Bi₂Se₃ by over half.", "The gradients are those of the magnetic state, whose order, uneven filling of the orbitals or slight distortion can give a site a gradient or an asymmetry that the structure's symmetry forbids. Where it makes a site's atoms differ, the largest is given. An NQR line leaves out the hyperfine field of that order, which would split it.", "The remaining notes are on the crystal's structure and ground state.", "r²SCAN can give a metal moments that are too large, or that the real one lacks, and can choose the wrong order."], "caution": "Some of these results are doubtful; see the notes after them.", "structure": {"cell": {"a": 8.778, "b": 3.893, "c": 8.287, "beta": 108.51}, "sites": [["V", "4i", 0.3254, 0, 0.7658], ["Pd", "4i", 0.0015, 0, 0.3316], ["Pd", "4i", 0.3312, 0, 0.4431], ["Pd", "4i", 0.3328, 0, 0.1114], ["Au", "2a", 0, 0, 0]], "relaxed_in": "r²SCAN", "starting_structure": "a calculated one from the Alexandria database"}, "values": {"sites": {"V": {"Vzz_1e21_V_per_m2": -1.33, "asymmetry": 0.57, "isotope": "51V", "quadrupole_coupling_size_MHz": 1.67, "highest_NQR_line_MHz": 0.346}, "Pd1": {"Vzz_1e21_V_per_m2": -2.96, "asymmetry": 0.9, "isotope": "105Pd", "quadrupole_coupling_size_MHz": 47.3, "highest_NQR_line_MHz": 12.7}, "Pd2": {"Vzz_1e21_V_per_m2": -4.78, "asymmetry": 0.85, "isotope": "105Pd", "quadrupole_coupling_size_MHz": 76.2, "highest_NQR_line_MHz": 20.7}, "Pd3": {"Vzz_1e21_V_per_m2": 3.51, "asymmetry": 0.23, "isotope": "105Pd", "quadrupole_coupling_size_MHz": 56.0, "highest_NQR_line_MHz": 16.6}, "Au": {"Vzz_1e21_V_per_m2": -16.8, "asymmetry": 0.29, "Vzz_axis": "at 40° to its shortest bond (to Pd)", "isotope": "197Au", "quadrupole_coupling_size_MHz": 222, "highest_NQR_line_MHz": 113}}}, "ground_state": {"method": "r²SCAN", "program": "our DFT code", "energy_above_hull_meV_per_atom": 10, "magnetic_order": "antiferromagnetic"}, "notes_on_the_results": {"notes": ["By Löwdin's projections in our DFT code, Au's d orbitals hold 9.66 electrons, and dxy + dx²−y² − (dxz + dyz)/2 − dz² is −0.02, with z along the axis of Vzz. These counts move charge from anions to cations, so they compare only between sites with like neighbours, and to about 0.03 electron. A positive imbalance makes Vzz more positive, but uneven p orbitals, which aren't counted, often outweigh it.", "The gradient at Pd1, Pd2 and Pd3 is what is left of large parts that cancel. In our repeats of gradients over 0.3 × 10²¹ V/m² that passed our other checks, our DFT code's and VASP's sizes differed by over a quarter at 3 of 36 sites of Pd.", "The gradient at Au is less sure than the known error says. Those of linear gold(I) were 11 to 38% too small, and those of square-planar gold(III) up to 1.9 mm/s off, most of all where the measured one is near zero.", "At V, Pd1, Pd2 and Pd3, a coarser mesh of k-points may change the gradient by up to a quarter, or by 0.04 × 10²¹ V/m² where it is small.", "Where the asymmetry is near 1, Vzz's sign and axis say little."]}, "run_times": {"this_property": ["Our DFT code, r²SCAN single point with electric field gradients (18 atoms, 728 k-points, spin-polarised): 7.6 min on 60 vCPUs (Intel Xeon).", "Our DFT code, r²SCAN single point with electric field gradients on a coarser k-mesh as a check (18 atoms, 360 k-points, spin-polarised): 3.3 min on 16 vCPUs (Intel Xeon).", "Our DFT code, r²SCAN single point (18 atoms, 360 k-points, spin-polarised): 2.9 min on 16 vCPUs (AMD EPYC).", "Together these used 9.3 vCPU-hours."]}}